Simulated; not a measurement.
{"formula": "Sr2Ag2NiO2Se2", "space_group": "I4/mmm", "property": "Bader charges", "method": {"name": "r²SCAN, with Bader's analysis of the density", "program": "our DFT code", "known_error": "In our tests on over 100 crystals, our DFT code's and VASP's mean charges of an element differed by 0.01 e in the median, and by about 0.3 e at most, in perchlorates, where our DFT code's match a calculation with all the electrons."}, "notes": ["A Bader charge is not an oxidation state: in a salt it's usually smaller, and in an alloy it also counts how the atoms share the space.", "Our own script averages the atoms' charges, and gives any maximum of the density on a bond between two like atoms of a non-metal or metalloid to those atoms.", "The remaining notes are on the crystal's structure and ground state.", "r²SCAN can choose the wrong magnetic order, or give one to a crystal that really has none."], "caution": "The crystal's structure or ground state is in some doubt; see the notes after the results.", "structure": {"cell": {"a": 4.102, "c": 19.357}, "sites": [["Ag", "4d", 0, 0.5, 0.25], ["Sr", "4e", 0, 0, 0.4187], ["Ni", "2a", 0, 0, 0], ["O", "4c", 0, 0.5, 0], ["Se", "4e", 0, 0, 0.1537]], "relaxed_in": "r²SCAN", "starting_structure": "a calculated one from the Open Quantum Materials Database"}, "values": {"mean_charges_e": {"Ag": 0.24, "Sr": 1.54, "Ni": 1.11, "O": -1.38, "Se": -0.97}, "mean_basin_volumes_Å3": {"Ag": 19.0, "Sr": 16.8, "Ni": 10.5, "O": 13.1, "Se": 27.4}}, "ground_state": {"method": "r²SCAN", "program": "our DFT code", "energy_above_hull_meV_per_atom": 22, "magnetic_order": "antiferromagnetic"}, "notes_on_the_results": {"notes": ["The remaining notes are on the crystal's structure and ground state.", "Without a U, the gap in r²SCAN of a compound with moments on an open d shell can be several times too narrow."]}, "run_times": {"this_property": ["Our DFT code, r²SCAN single point with Bader charges (18 atoms, 128 k-points, spin-polarised): 54 s on 16 vCPUs (AMD EPYC)."]}}